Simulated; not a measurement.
{"formula": "ZrPt9Zn2", "space_group": "P4/mmm", "property": "electric field gradients and quadrupole couplings", "method": {"name": "r²SCAN", "program": "dft", "known_error": "These runs use's own PAW data, which differ from the ground state's."}, "notes": ["The gradients are for atoms at rest. Vzz is the tensor's principal value of largest size. A coupling is the size of eQVzz/h, for the isotope's tabulated quadrupole moment Q (Stone, IAEA, INDC(NDS)-0833, 2021). A site's number counts its element's sites in the structure's order.", "Spin–orbit coupling is left out, which can move the gradients at and beside Pt. In our tests it moved some heavy elements' by next to nothing, and Bi's in Bi₂Se₃ by over half."], "caution": "Some of these results are doubtful; see the notes after them.", "values": {"sites": {"Zr": {"Vzz_1e21_V_per_m2": -0.7, "asymmetry": 0.0, "isotope": "91Zr", "quadrupole_coupling_size_MHz": 2.99, "highest_NQR_line_MHz": 0.897}, "Pt1": {"Vzz_1e21_V_per_m2": -14.8, "asymmetry": 0.0, "Vzz_axis": "along c"}, "Pt2": {"Vzz_1e21_V_per_m2": -5.7, "asymmetry": 0.61, "Vzz_axis": "at right angles to c"}, "Pt3": {"Vzz_1e21_V_per_m2": -3.9, "asymmetry": 0.0, "Vzz_axis": "along c"}, "Pt4": {"Vzz_1e21_V_per_m2": -7.32, "asymmetry": 0.05, "Vzz_axis": "at right angles to c"}, "Zn": {"Vzz_1e21_V_per_m2": 0.25, "asymmetry": 0.0, "isotope": "67Zn", "quadrupole_coupling_size_MHz": 0.723, "highest_NQR_line_MHz": 0.217}}}, "structure": {"cell": {"a": 3.951, "c": 11.729}, "sites": [["Zr", "1a", 0, 0, 0], ["Pt", "1c", 0.5, 0.5, 0], ["Pt", "2e", 0, 0.5, 0.5], ["Pt", "2h", 0.5, 0.5, 0.3362], ["Pt", "4i", 0, 0.5, 0.1723], ["Zn", "2g", 0, 0, 0.3411]], "relaxed_in": "r²SCAN", "starting_structure": "a calculated one from the Alexandria database"}, "ground_state": {"method": "r²SCAN", "program": "dft", "energy_above_hull_meV_per_atom": 6, "magnetic_order": "none"}, "notes_on_the_results": {"notes": ["By Löwdin's projections in the DFT code, Pt1's d orbitals hold 8.97 electrons, and dxy + dx²−y² − (dxz + dyz)/2 − dz² is 0.00, with z along the axis of Vzz; Pt2's d orbitals hold 9.06 electrons, and dxy + dx²−y² − (dxz + dyz)/2 − dz² is +0.13, with z along the axis of Vzz; Pt4's d orbitals hold 9.00 electrons, and dxy + dx²−y² − (dxz + dyz)/2 − dz² is +0.07, with z along the axis of Vzz. These counts move charge from anions to cations, so they compare only between sites with like neighbours, and to about 0.03 electron. A positive imbalance makes Vzz more positive, but uneven p orbitals, which aren't counted, often outweigh it.", "The gradient at Pt1, Pt2, Pt3 and Pt4 is what is left of large parts that cancel.", "At Zr and Zn, a coarser mesh of k-points may change the gradient by up to a quarter, or by 0.04 × 10²¹ V/m² where it is small.", "We haven't compared a gradient at Pt1, Pt2, Pt3 and Pt4 with measurement, so the known error doesn't cover it."]}, "run_times": {"this_property": ["r²SCAN single point with electric field gradients (12 atoms, 1,014 k-points): 62 s on 4 vCPUs (Intel Xeon).", "r²SCAN single point with electric field gradients on a coarser k-mesh as a check (12 atoms, 486 k-points): 49 s on 4 vCPUs (Intel Xeon).", "r²SCAN single point (12 atoms, 486 k-points): 37 s on 4 vCPUs (AMD EPYC).", "Together these used 9.9 vCPU-minutes."]}}